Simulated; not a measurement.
{"formula": "Zn2Te3O8", "space_group": "C2/c", "property": "point defect", "of": {"defect": "Te vacancy", "site": ["Te", "4e", 0, 0.8664, 0.25]}, "method": {"name": "r²SCAN supercell at one k-point, searched from several starting structures in PBEsol, corrected for its size, and set against HSE06's band edges", "program": "VASP 6.6.1, with our DFT code for the band edges and the permittivity, and pydefect 0.10.1 for the correction", "known_error": "This sort of defect wasn't checked systematically, but donors' levels deeper than 0.1 eV were 0.4 eV from measured ones on average, and anion vacancies' 0.6 eV; formation energies were 0.5 eV off for Schottky and Frenkel pairs, nearly all in halides, and a like calculation of neutral oxygen vacancies was 0.8 eV off."}, "notes": ["The band edges are HSE06's, by our DFT code, 4.8 eV apart. Aligned by the mean electrostatic potential, HSE06's valence-band top lies 0.59 eV below r²SCAN's, and its conduction-band bottom 0.30 eV above r²SCAN's, whose gap is 3.87 eV with the supercell's settings. These values leave out spin–orbit coupling, which narrows the ground state's gap by 0.03 eV. Unless it is said below, a deep level stays put while those edges move, so its depth changes by that edge's shift.", "Each charge's spin was chosen at a k-point that splits degenerate levels, and in PBEsol unless another came close there, so a higher one may be the true one. Only the nearest neighbours are listed, so longer bonds may be left out.", "The remaining notes are on the crystal's structure and ground state.", "The gap in r²SCAN is typically 20 to 30% too narrow, by our tests."], "caution": "Some of these results are doubtful; see the notes after them.", "structure": {"cell": {"a": 12.696, "b": 5.192, "c": 11.833, "beta": 99.71}, "sites": [["Zn", "8f", 0.2275, 0.2197, 0.3427], ["Te", "4e", 0, 0.8664, 0.25], ["Te", "8f", 0.1368, 0.2035, 0.0534], ["O", "8f", 0.0815, 0.0908, 0.3545], ["O", "8f", 0.1133, 0.1037, 0.6411], ["O", "8f", 0.1971, 0.388, 0.1863], ["O", "8f", 0.2355, 0.5179, 0.4624]], "relaxed_in": "r²SCAN", "starting_structure": "a measured one from the Crystallography Open Database"}, "values": {"stable_charges": null, "transition_levels": null, "formation_energy_with_fermi_level_at_valence_band_top_eV": null, "formation_energy_with_fermi_level_in_mid_gap_eV": null}, "ground_state": {"method": "r²SCAN", "program": "our DFT code", "energy_above_hull_meV_per_atom": 0, "magnetic_order": "none"}, "notes_on_the_results": {"notes": ["Charges from +4 to −4 were calculated, in a supercell of 78 atoms whose images lie 10.0 Å apart. There, at one mean-value k-point, away from Γ, VASP relaxed 67 defect structures with PBEsol, and then, with r²SCAN, the best at each charge that the defect held. A relaxation stops, often at its first step in the second functional, once it is predicted to gain under 4 meV more in the first or 8 meV in the second, and that gain is counted. One that runs out of steps may have up to 50 meV left. The size correction (after Kumagai and Oba) uses a static permittivity of 10 to 29 by axis. Of two sites it is on the one that is lowest at a charge of −4, by 0.68 eV in PBEsol. Its other charges were started only there, and on another site its levels may differ.", "The defect's levels aren't settled, since at a charge of +4 the whole cell rearranged. Started from the same rearrangement, the perfect supercell gains nothing that matters in PBEsol, so the rearrangement is the defect's own, and reaches too far for this cell.", "The study goes on without counting those runs of the defect, so none of the numbers below is settled. That leaves no calculated state at a charge of +4, though one there may be stable. It may lie far lower, so any formation energy below may be far too high, and any charge beyond those that were calculated is a guess. As the Fermi level rises through the gap, the defect's charge goes from +3 to +1, then 0, then −1, then −3, then −4. (+3/+1) lies 0.94 eV above the valence-band top and 3.81 eV below the conduction-band bottom. It takes more than one electron at once, but there the charge +2 lies 0.10 eV higher, so near that a negative U isn't shown. (+1/0) lies 1.05 eV above the valence-band top and 3.70 eV below the conduction-band bottom. (0/−1) lies 1.85 eV above the valence-band top and 2.90 eV below the conduction-band bottom. (−1/−3) lies 2.12 eV above the valence-band top and 2.64 eV below the conduction-band bottom. It takes more than one electron at once (negative U), and there the charge −2 lies 0.23 eV higher. (−3/−4) lies 2.13 eV above the valence-band top and 2.62 eV below the conduction-band bottom: its hole traps itself on a single O (one with 2 Te and 1 Zn neighbours). That comes from the closed shell's own orbital, counted from the band edge, which avoids the self-interaction that spreads such a carrier. This level moves with that edge, so HSE06's shift is no part of its depth.", "At a charge of −4, its 4 nearest O (at first 1.88 to 2.09 Å away) move by 0.1 to 0.5 Å outwards. At a charge of −1, with one unpaired electron and 96% of the atoms' spin on two O, one O atom nearby moves 1.5 Å, and then has 1 O at 1.31 Å, while one other O atom moves 0.8 Å. At a charge of 0, with two unpaired electrons and 88% of the atoms' spin on two O, one O atom nearby moves 1.7 Å, and then has 1 O at 1.24 Å. At a charge of +1, with one unpaired electron and 76% of the atoms' spin on two O, one O atom nearby moves 2.0 Å, into the empty site, and then has 2 O at 1.33 to 1.41 Å. At a charge of +3, with one unpaired electron and 75% of the atoms' spin on two O, one O atom nearby moves 1.9 Å, and then has 1 O at 1.28 Å, while one other O atom moves 1.0 Å towards the site, and 4 atoms have between them formed 2 O–O bonds of 1.28 to 1.32 Å. At a charge of −3 the defect has the trapped hole. 81% of its orbital is on one O. The O's bond to Zn, of 1.93 Å, lengthens by 0.04 Å, and its 2 bonds to Te, of 2.07 to 2.46 Å, lengthen by between 0.15 and 0.52 Å. The O moves 0.23 Å relative to those neighbours.", "Formation energy, not settled: 3.45 eV with the Fermi level in mid-gap (1.82 eV at the valence-band top and −6.05 eV at the conduction-band bottom), under the conditions of growth that favour the defect most, with a chemical potential, counted from the element at 0 K, of −1.05 eV for Te, in equilibrium with O₂ gas at 1000 K and 1 bar and solid Zn₃TeO₆ from the Materials Project. Under the conditions that favour it least, it costs 1.05 eV more. Where the energy is below zero, the defect would form until it had moved the Fermi level.", "At a charge of −1 the defect can capture an electron from the conduction-band bottom, which frees 2.40 eV. Its luminescence isn't settled, since its levels aren't, so these numbers are only for information. The atoms then rearrange, by 16.2 amu^½ Å in mass-weighted distance, and give 1.91 eV to phonons, so the emission peaks at 0.49 eV. Of that relaxation, 0.43 eV is the correction for the cell's size, mostly for the ions' polarisation beyond it. The motion and its forces are only those within the cell. An atom moves by 1.5 Å or more, so that distance is too long if a like site lies nearer. By the forces that set off that motion, the phonons' mean energy is 69 meV, and so the Huang–Rhys factor is 27. That makes the band 0.86 eV wide at half its height in the cold, and 0.92 eV at 300 K. The two states' parabolas cross 0.03 eV up, which is the classical barrier to capture without light. Any error in HSE06's gap passes into these energies. This capture is at the level (−1/−2), 2.35 eV above the valence-band top and 2.40 eV below the conduction-band bottom. That isn't among the levels above, since the state at a charge of −2 misses being stable by 0.23 eV where it comes nearest. In that state, one O atom nearby moves 1.2 Å, and then has 1 O at 1.48 Å, while 2 other O atoms move 0.6 to 0.9 Å away from the site.", "At a charge of 0 at least one starting structure didn't settle, or rearranged the whole cell, and is left out. At a charge of −2 or above, the vacancy's holes can bond the anions around it in many ways. So further starting structures brought those anions together, or moved one towards the empty site. The most promising new structures, if any, were also relaxed in r²SCAN, and count where it finds them clearly lower. A still lower one isn't ruled out.", "These further numbers aren't settled. A state at a charge of +4 isn't counted, since the whole cell rearranged. If it is counted, then by r²SCAN's own states, at +4, +3, +2, +1, 0, −1, −2, −3 and −4, without the trapped one, (+4/0) lies 1.23 eV above the valence-band top."]}, "run_times": {"this_property": ["Our DFT code, r²SCAN single point (26 atoms, 24 k-points): 10 s on 4 vCPUs (AMD EPYC 9R45).", "Our DFT code, HSE06 single point with band energies (26 atoms, 16 k-points, bands at 4 k-points): 2.2 min on 16 vCPUs (AMD EPYC).", "Our DFT code, r²SCAN single point with band energies (26 atoms, 60 k-points, bands at 4 k-points): 21 s on 4 vCPUs (Intel Xeon 6975P-C).", "Our DFT code, r²SCAN DFPT Γ-point phonons, permittivity and Born charges with their ground state (26 atoms, 24 k-points, further k-points of its own for the field's response): 78 s on 16 vCPUs (Intel Xeon).", "pydefect, finite-size charge corrections, 73 runs: 2 to 5 s each on 4 vCPUs, summing to 3.1 min.", "Its runs, timed or not, include those on the perfect crystal, and any on an element, but not those behind its hull of competing phases."]}}